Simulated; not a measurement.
{"formula": "Ba4Zr3TiO12", "space_group": "P4/mmm", "property": "vacancy", "of": {"defect": "O vacancy", "charge": 0}, "method": {"name": "r²SCAN supercell, relaxed in a fixed cell", "program": "dft", "known_error": "In 25 pure metals the vacancy's energy was 0.3 eV from the measured one on average and up to 1.1 eV off, and O's in twelve oxides 0.8 eV and up to 1.9; no alloy or metallic compound was checked, and of magnetic compounds only two oxides, whose O vacancies were 0.3 and 0.9 eV too high."}, "notes": ["Only the neutral defect was calculated, though in a crystal with a gap a charged one may cost less.", "An element's sites are numbered in the order in which the structure lists them.", "The remaining notes are on the crystal's structure and ground state.", "The gap in r²SCAN is typically 20 to 30% too narrow, by our tests."], "caution": "Some of these results are doubtful; see the notes after them.", "values": {"formation_energy_with_its_atom_put_in_its_element_eV": null, "element_as": null, "change_of_net_moment_muB": null}, "structure": {"cell": {"a": 4.165, "c": 16.566}, "sites": [["Ba", "2g", 0, 0, 0.1278], ["Ba", "2g", 0, 0, 0.3831], ["Zr", "1c", 0.5, 0.5, 0], ["Zr", "2h", 0.5, 0.5, 0.2546], ["Ti", "1d", 0.5, 0.5, 0.5], ["O", "2e", 0, 0.5, 0.5], ["O", "2f", 0, 0.5, 0], ["O", "2h", 0.5, 0.5, 0.1276], ["O", "2h", 0.5, 0.5, 0.3836], ["O", "4i", 0, 0.5, 0.2544]], "relaxed_in": "r²SCAN", "starting_structure": "a calculated one from the Materials Project"}, "ground_state": {"method": "r²SCAN", "program": "dft", "energy_above_hull_meV_per_atom": 12, "magnetic_order": "none"}, "notes_on_the_results": {"notes": ["Another defect let the crystal relax to a form that is 9 meV per atom lower, so the crystal is unstable at 0 K.", "Its energy isn't settled. The electrons or holes that it frees crowd the bands of so small a supercell, which can make its energy far too high. In a supercell of 100 atoms that repeats every 9.3 Å, the calculation gave 3.54 eV for the vacancy on O1, against O₂ molecules. That is after 2.01 eV was taken off, by an estimate, for electrons or holes that crowd the bands. The vacancy is set against the supercell relaxed without it, which lies 0.20 eV under the undistorted crystal. A lone vacancy's energy in this crystal may be very different, so nothing here counts as a value. A learned potential (PET-OMat) finds the crystal itself ready to distort, as DFT does, so DFT started from the undistorted crystal. Other minima weren't looked for, and one may be lower."]}, "run_times": {"this_property": ["The learned potential PET-OMat, relaxations of a supercell with a vacancy (99 atoms, 5 defect positions): 73 s on 16 vCPUs (Intel Xeon).", "r²SCAN relaxation in a fixed cell, 4 runs (4 k-points): from 2.8 min (100 atoms, 8 steps) to 7.1 min (99 atoms, 17 steps) on 4 vCPUs, summing to 22 min.", "r²SCAN relaxation in a fixed cell, 4 runs (99 atoms, 4 k-points): from 52 s (10 steps) to 2.6 min (spin-polarised, 14 steps) on 16 vCPUs, summing to 7.0 min.", "r²SCAN relaxation in a fixed cell (99 atoms, 4 k-points, spin-polarised, 6 steps): 8 s on one H100 GPU.", "r²SCAN single point, 3 runs (99 atoms, 4 k-points, spin-polarised): 4 to 5 s each on one H100 GPU, summing to 14 s.", "r²SCAN single point, 3 runs: from 13 s (20 atoms, 60 k-points) to 2.5 min (99 atoms, 4 k-points, spin-polarised) on 4 vCPUs, summing to 2.9 min.", "r²SCAN single point, 8 runs: from 35 s (100 atoms, 12 k-points) to 72 s (99 atoms, 4 k-points, spin-polarised) on 16 vCPUs, summing to 7.3 min.", "Together these used 5.8 vCPU-hours and 22 s of an H100.", "Its runs, timed or not, include those on the perfect crystal, but not any shared ones behind its element's energy."]}}